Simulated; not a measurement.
{"formula": "BaMnP2O7", "space_group": "P2_1/c", "property": "lattice thermal conductivity", "of": {"temperature_K": 600}, "method": {"name": "the phonons' Boltzmann equation with three-phonon, four-phonon and isotope scattering but none by spins, and wave-like tunnelling between branches, on forces from r²SCAN+U", "program": "The DFT code, phono3py 4.13 and FourPhonon 1.3, with our own scripts for the force constants", "known_error": "In our test of r²SCAN near 300 K on 7 crystals with such strongly damped phonons, it was typically a factor of 1.4 from the measured value, and mostly too low. None of those was a metal or a magnet, or held hydrogen."}, "notes": ["The crystal is taken as perfectly ordered, and any mixing of its elements on one kind of site, as in a solid solution, would usually lower the conductivity, and greatly if their masses differ widely.", "The conductivity is a mean over directions, for the perfect lattice as it is at 0 K, whether or not that survives to this temperature.", "The force constants were fitted to the forces in 36 randomly displaced supercells, with Born charges found by perturbation theory with PBEsol+U, on the crystal as relaxed in that, with a U of 3.9 eV on Mn.", "The forces are those of the antiferromagnetic state that was calculated, at 0 K. Heat that the spins carry is left out, and so is their scattering of phonons. That scattering would lower the lattice's part, above all where the spins are disordered. In our test at 300 K, MnF₂, MnO and MnTe, and NiO and Fe₂O₃ with a U, came out at 0.7 to 1.4 times their measured conductivities, but Cr₂O₃ at 3.4 times.", "The strongest bonds set the cubic forces' share, which says little of a loosely held atom.", "The carriers' medians are weighted by the heat that each mode carries, and that of the free path needn't be the product of the other two. These medians follow whichever modes still carry the heat, so more scattering can raise them.", "Branches are counted from the lowest at each wavevector.", "The phonons' mesh has 105 wavevectors, and a listed mode's share of the heat is that of all its equivalent wavevectors together. The modes nearest Γ also stand for the longer waves that the mesh misses, so their shares, and those of the lowest frequencies, depend on the mesh. The four-phonon rates are sampled at random, so the lifetime and share of a mode that is scattered mostly that way can be far off.", "Tunnelling between branches is in the conductivity, and is left out of the shares of the heat and of the medians.", "The heat capacity and the diffusivity too are the vibrations' alone.", "Wavevectors q are in the reciprocal axes of the conventional cell.", "The remaining notes are on the crystal's structure and ground state.", "In our tests on oxides of divalent Mn or Ni, the gap in r²SCAN with a U was mostly too narrow, by up to 1.8 eV.", "r²SCAN+U can choose the wrong magnetic order, or give one to a crystal that really has none."], "caution": "Some of these results are doubtful; see the notes after them.", "values": {"conductivity_W_per_m_K": 0.96, "conductivity_by_axis_W_per_m_K": {"a": 0.99, "b": 1.1, "c": 0.77}, "principal_conductivities_W_per_m_K": [0.77, 1.0, 1.1], "isotopically_pure_conductivity_W_per_m_K": 0.96, "conductivity_in_100_nm_grains_W_per_m_K": 0.91, "conductivity_by_axis_within_one_100_nm_grain_W_per_m_K": {"a": 0.92, "b": 1.1, "c": 0.73}, "frequency_below_which_heat_is_carried_in_100_nm_grains_cm-1": {"50%": 45, "90%": 225}, "percent_of_heat_by_the_lowest_three_branches_in_100_nm_grains": 64, "lattice_thermal_diffusivity_mm2_per_s": 0.37, "isochoric_heat_capacity_MJ_per_m3_K": 2.56, "heat_carriers": {"median_free_path_nm": 7.5, "median_speed_km_per_s": 2.5, "median_lifetime_ps": 2.9, "percent_of_heat_capacity_that_carries_half_the_heat": 0.35}, "frequency_below_which_heat_is_carried_cm-1": {"50%": 41, "90%": 206}, "percent_of_heat_by_frequency_cm-1": {"0 to 100": 81, "100 to 200": 9, "200 to 300": 3, "300 to 400": 2, "400 to 500": 0, "500 to 600": 1, "over 600": 4}, "percent_of_heat_by_branch": {"1": 24, "2": 31, "3": 13, "4": 4, "5": 3, "6": 1, "7 to 132": 24}, "modes_that_carry_the_most_heat": [{"branch": 2, "at": "q = (0, 1/5, 0)", "equivalent_wavevectors": 2, "frequency_cm-1": 26, "speed_km_per_s": 3.3, "lifetime_ps": 9.1, "percent_of_heat": 4.8}, {"branch": 2, "at": "q = (1/7, 0, −1/3)", "equivalent_wavevectors": 2, "frequency_cm-1": 28, "speed_km_per_s": 3.0, "lifetime_ps": 8.4, "percent_of_heat": 4.4}, {"branch": 2, "at": "q = (1/7, 0, 0)", "equivalent_wavevectors": 2, "frequency_cm-1": 32, "speed_km_per_s": 3.2, "lifetime_ps": 7.2, "percent_of_heat": 4.3}, {"branch": 2, "at": "q = (1/7, 1/5, −1/3)", "equivalent_wavevectors": 4, "frequency_cm-1": 39, "speed_km_per_s": 2.8, "lifetime_ps": 5.1, "percent_of_heat": 3.7}, {"branch": 1, "at": "q = (0, 0, 1/3)", "equivalent_wavevectors": 2, "frequency_cm-1": 22, "speed_km_per_s": 2.6, "lifetime_ps": 9.5, "percent_of_heat": 3.7}, {"branch": 2, "at": "q = (0, 0, 1/3)", "equivalent_wavevectors": 2, "frequency_cm-1": 25, "speed_km_per_s": 2.9, "lifetime_ps": 7.0, "percent_of_heat": 3.4}, {"branch": 1, "at": "q = (0, 1/5, 0)", "equivalent_wavevectors": 2, "frequency_cm-1": 20, "speed_km_per_s": 2.5, "lifetime_ps": 11, "percent_of_heat": 3.3}, {"branch": 3, "at": "q = (1/7, 0, −1/3)", "equivalent_wavevectors": 2, "frequency_cm-1": 46, "speed_km_per_s": 4.0, "lifetime_ps": 3.2, "percent_of_heat": 3.2}], "heat_capacity_weighted_anharmonic_linewidth_percent_of_frequency": 7.2, "that_linewidth_without_four_phonon_scattering_percent": 4.2, "cubic_forces_at_classical_thermal_displacements_percent_of_harmonic": 19, "four_phonon_percent_of_heat_carrying_phonons_scattering": 30, "tunnelling_percent_of_conductivity": 55}, "structure": {"cell": {"a": 5.579, "b": 8.593, "c": 14.042, "beta": 112.97}, "sites": [["Ba", "4e", 0.0594, 0.1417, 0.2799], ["Mn", "4e", 0.4268, 0.1583, 0.6081], ["P", "4e", 0.2054, 0.693, 0.0184], ["P", "4e", 0.4138, 0.55, 0.6624], ["O", "4e", 0.0624, 0.1675, 0.4795], ["O", "4e", 0.2116, 0.6789, 0.9111], ["O", "4e", 0.2838, 0.6276, 0.5494], ["O", "4e", 0.2967, 0.0816, 0.796], ["O", "4e", 0.2898, 0.6254, 0.7312], ["O", "4e", 0.3431, 0.1211, 0.1479], ["O", "4e", 0.4132, 0.5925, 0.0985]], "relaxed_in": "r²SCAN+U (U = 1.7 eV on Mn)", "starting_structure": "a calculated one from the Materials Project"}, "ground_state": {"method": "r²SCAN+U", "program": "dft", "energy_above_hull_meV_per_atom": 0, "magnetic_order": "antiferromagnetic"}, "notes_on_the_results": {"notes": ["The direction of the lowest principal value lies 3° from c.", "The conductivity would be 29% higher without four-phonon scattering, and unchanged in the relaxation-time approximation.", "Our own correction for the longest sound waves, which phono3py's mesh samples poorly, gives 10% of the conductivity.", "The grains' walls are taken to scatter every phonon. The conductivity in grains includes 0.53 W/(m K) of tunnelling, which was calculated again with the walls' scattering added to the modes' widths. The values by axis within one grain include tunnelling.", "Tunnelling isn't calculated again for the mean values without four-phonon scattering and with one isotope of each element, but is held at 0.53 W/(m K).", "By the fitted force constants, the lowest optical mode at Γ is 48 cm⁻¹, moving the atoms mostly along b, with 67% of its kinetic energy on Ba and 17% on O; and the lowest mode of the waves that double the cell, at q = (0, 0, 1/2), is 32 cm⁻¹, moving the atoms mostly along b, with 45% of its kinetic energy on Ba, 27% on O, 15% on P and 13% on Mn. Under 40 cm⁻¹ the fit can be off by tens of cm⁻¹, and can hide a weak instability. A mode can be low because its atoms are heavy, so these shares needn't show which atom is held most loosely.", "At 600 K its phonons are strongly damped. Heat then also shifts their frequencies, which is left out, and can change the value by a third or more.", "A separate calculation of its harmonic spectrum, by frozen waves, found no imaginary mode at its own wavevectors."]}, "run_times": {"this_property": ["Drawing of randomly displaced supercells: 15 s on 4 vCPUs (AMD EPYC).", "r²SCAN+U single point, 40 runs (spin-polarised): from 45 s (264 atoms, 1 k-point) to 5.0 min (440 atoms, 2 k-points) on 16 vCPUs (AMD EPYC), summing to 93 min.", "PBEsol+U single point, 2 runs (88 atoms, spin-polarised): 27 s (8 k-points) and 52 s (36 k-points) on 16 vCPUs (AMD EPYC).", "PBEsol+U relaxation (88 atoms, 8 k-points, spin-polarised, 7 steps): 62 s on 16 vCPUs (AMD EPYC).", "PBEsol+U single point with band energies, 2 runs (88 atoms, 36 k-points, spin-polarised): 2.2 min (bands at 28 k-points) and 2.4 min (bands at 37 k-points) on 16 vCPUs (AMD EPYC).", "PBEsol+U DFPT permittivity and Born charges with their ground state (88 atoms, 8 k-points, further k-points of its own for the field's response, spin-polarised): 1.8 min on 16 vCPUs (AMD EPYC).", "phono3py and FourPhonon, phonon Boltzmann transport with three-phonon scattering and randomly sampled four-phonon processes, after a fit of force constants to given forces (44 atoms, 105 three-phonon q-points): 20 min on 16 vCPUs (AMD EPYC).", "Together these used 32 vCPU-hours."]}}